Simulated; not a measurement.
{"formula": "ZrGa3", "space_group": "I4/mmm", "property": "orbital make-up of the electronic states", "method": {"name": "r²SCAN, with Löwdin's projections of the states", "program": "our DFT code", "known_error": "In our tests on 61 crystals, our DFT code and VASP agreed within 0.05 eV on a centre and 1 point on a share nine times in ten, but another choice of orbitals often changes a share by 10 to 60% of itself, and typically moves a centre by 0.1 eV, or by 0.3 for an early metal's d and 0.7 for a metal's p."}, "notes": ["Our DFT code projects the states on free atoms' orbitals, made orthogonal by Löwdin's method, and our own script averages over energy, so counts and shares are approximate.", "A shell's centre is the mean energy of the middle 80% of its filled states, over all its element's atoms, and its marks are the means around their 10% and 90% points. Its count includes its share of the bonds, so a formally empty shell has one too.", "Energies are from the Fermi level, and states are counted down to −17 eV. A shell may have gaps between its marks, so its centre is a mean and needn't be a level. Weight in a distant band can pull a mark far out, and the centre too.", "Densities of states are of both spins, and are converged to about 5%, except beside narrow peaks and in dips. Those at the Fermi level are averaged over about 0.1 eV, so beside a steep edge they take in its tail.", "The rest of the states lies in shells that aren't named, such as most elements' outer s, or in no orbital, as between the atoms. Most metals' empty p shells aren't projected on, so their neighbours' counts and shares take in part of that weight."], "structure": {"cell": {"a": 3.951, "c": 17.463}, "sites": [["Zr", "4e", 0, 0, 0.1184], ["Ga", "4c", 0, 0.5, 0], ["Ga", "4d", 0, 0.5, 0.25], ["Ga", "4e", 0, 0, 0.3767]], "relaxed_in": "r²SCAN", "starting_structure": "a calculated one from the Materials Project"}, "values": {"filled_shells": {"Zr 4d": {"electrons_per_atom": 3.4, "centre_eV": -2.64, "lower_mark_eV": -6.6, "upper_mark_eV": -0.7}, "Ga 4s": {"electrons_per_atom": 1.0, "centre_eV": -6.66, "lower_mark_eV": -10.2, "upper_mark_eV": -2.6}, "Ga 4p": {"electrons_per_atom": 2.0, "centre_eV": -3.96, "lower_mark_eV": -8.8, "upper_mark_eV": -1.2}}, "states_at_the_fermi_level_per_eV_per_atom": 0.21, "mean_states_per_eV_per_atom_in_ranges_from_the_fermi_level": {"−1.5 to 0 eV": 0.32, "−0.3 to 0 eV": 0.21, "0 to 0.3 eV": 0.23, "0 to 1.5 eV": 0.39}, "shares_at_the_fermi_level_percent": {"Zr 4d": 51, "Ga 4p": 35, "Ga 4s": 11, "the rest": 3}, "states_at_the_fermi_level_per_eV_per_atom_of_its_element": {"Zr 4d": 0.43, "Ga 4s": 0.032, "Ga 4p": 0.098}}, "ground_state": {"method": "r²SCAN", "program": "our DFT code", "energy_above_hull_meV_per_atom": 0, "magnetic_order": "none"}, "notes_on_the_results": {"notes": ["Within 1.5 eV of the Fermi level the density of states, per eV and atom and averaged over about 0.1 eV, is highest (0.62) at the upper end of that range. Within 1.5 eV of the Fermi level it is lowest (0.19) at −0.30 eV."]}, "run_times": {"this_property": ["Our DFT code, r²SCAN single point with density of states (8 atoms, 9×9×9 k-mesh, 17×17×17 k-mesh for the density of states): 22 s on 16 vCPUs (Intel Xeon)."]}}